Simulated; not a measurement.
{"formula": "Cu3TaTeSe3", "space_group": "R3m", "property": "refractive index and optical absorption", "method": {"name": "r²SCAN by independent particles, moved to HSE06's gap, without excitons, local fields, phonons or spin–orbit coupling", "program": "dft", "known_error": "In our tests on 54 crystals with direct gaps over 1.2 eV, it missed the refractive index measured below the gap by 3% on average, while Abbe numbers were about a quarter too high, and absorption near the edge was often only half the measured."}, "notes": ["If p, d or f levels of Te form a band edge, spin–orbit coupling mixes them, which can brighten a weak or forbidden transition, though not one that parity forbids, and can shrink the spread between polarisations.", "The onsets share the error of HSE06's gap. In our tests on nine compounds of Cu with an early transition metal, HSE06 was usually too wide, by 0.3 eV on average, and in two such oxides of Ag it was within 0.25.", "Coordinates of k are in the reciprocal axes of the conventional cell.", "The remaining notes are on the crystal's structure and ground state.", "r²SCAN puts Cu's and Ag's filled d levels too high, so such a compound's gap is typically 0.6 to 1.1 eV too narrow, and can close."], "caution": "Some of these results are doubtful; see the notes after them.", "structure": {"cell": {"a": 8.197, "c": 9.766}, "sites": [["Cu", "9b", 0.1654, 0.8346, 0], ["Ta", "3a", 0, 0, 0.1674], ["Te", "3a", 0, 0, 0.4388], ["Se", "9b", 0.1716, 0.8284, 0.7498]], "relaxed_in": "r²SCAN", "starting_structure": "a guess, made by putting other elements into another crystal's structure, and relaxing or resizing it with learned potentials"}, "values": {"refractive_index_at_long_wavelengths": 2.71, "electronic_permittivity": 7.32, "refractive_index_at_589_nm": 2.99, "refractive_index_at_589_nm_by_polarisation": {"across c": 2.96, "along c": 3.05}, "birefringence_at_long_wavelengths": 0.058, "birefringence_at_589_nm": 0.087, "abbe_number": null, "onset_of_direct_absorption_at_1_per_μm_eV": 2.81, "onset_above_band_gap_eV": 0.63, "onset_of_direct_absorption_at_10_per_μm_eV": 2.99, "direct_absorption_at_589_nm_per_μm": 0, "efficiency_of_an_ideal_solar_cell_0.5_μm_thick_by_direct_absorption_percent": 5.2}, "ground_state": {"method": "r²SCAN", "program": "dft", "energy_above_hull_meV_per_atom": 0, "magnetic_order": "none"}, "notes_on_the_results": {"notes": ["Every transition is moved up by 0.71 eV, which makes the least direct gap 2.78 eV, as in HSE06. The band gap in HSE06 is 2.18 eV, and without phonons nothing is absorbed between the two.", "The transition across r²SCAN's least direct gap, at the zone-boundary point k = (0.5, 0, 0.5), is weak: its Kane energy 2|p|²/m is 0.05 eV, as a mean over polarisations (0.07 across c and 0.00 along c). The first transition at that point whose mean Kane energy is 1 eV or more lies 1.02 eV higher.", "Some polarisation reaches 1 per μm at 2.79 eV, and at 2.89 eV all of them do, a spread of 0.10 eV. By axis, it is first reached at 2.79 eV across c and 2.89 eV along c.", "Up to 10 eV, the mean ε₂, smoothed, has 6 peaks, of which the lowest in energy and the most prominent are 11 at 3.5 eV, 11 at 4.4 eV, 7.7 at 6.6 eV and 7.4 at 8.0 eV.", "The mean index rises by 0.3114 from 656 to 486 nm, for an Abbe number of 6.4, which doesn't count, since with phonons the crystal would absorb some of that light across its indirect gap.", "Sunlight (AM1.5G) offers 11.0 mA/cm² above the band gap of 2.18 eV, of which a film 500 nm thick on a mirror, with no reflection at its front, absorbs 3.1 by direct transitions. With only the radiative loss of a perfect absorber with that gap, a film's efficiency would be 5.2%. With so indirect a gap a real film also absorbs with a phonon's help, as silicon does, and could be far more efficient.", "Spin–orbit coupling, which is left out, narrows the band gap by 0.11 eV, but hardly changes the least direct one."]}, "run_times": {"this_property": ["HSE06 single point with band energies (8 atoms, 54 k-points, bands at 3 k-points): 36 s on 16 vCPUs (AMD EPYC).", "r²SCAN single point with independent-particle optics, 2 runs (8 atoms, 108 k-points): 26 s (1 k-point for the optics, 20 empty bands) and 8.6 min (41 empty bands) on 4 vCPUs (AMD EPYC).", "Together these used 46 vCPU-minutes."]}}